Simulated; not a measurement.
{"formula": "YbAgS2", "space_group": "I4_1/amd", "property": "electric field gradients and quadrupole couplings", "method": {"name": "r²SCAN", "program": "dft", "known_error": "In our tests on 74 crystals, none a known magnet or with a U, 83 quadrupole couplings lay typically 10% from the measured ones, but small ones can be far off, and in four salts with nearly degenerate d orbitals Fe's Mössbauer splittings were mostly 1.6 to 3 times too large."}, "notes": ["The gradients are for atoms at rest. Vzz is the tensor's principal value of largest size. A coupling is the size of eQVzz/h, for the isotope's tabulated quadrupole moment Q (Stone, IAEA, INDC(NDS)-0833, 2021).", "Spin–orbit coupling is left out, which can move the gradients at and beside Yb. In our tests it moved some heavy elements' by next to nothing, and Bi's in Bi₂Se₃ by over half.", "The gradients are those of the magnetic state, whose order, uneven filling of the orbitals or slight distortion can give a site a gradient or an asymmetry that the structure's symmetry forbids. Where it makes a site's atoms differ, the largest is given. An NQR line leaves out the hyperfine field of that order, which would split it.", "The remaining notes are on the crystal's structure and ground state.", "r²SCAN binds trivalent Yb too weakly, by about 0.6 eV for each Yb atom beyond its usual error, and divalent YbCl₂ by 0.4, in our tests against measurement. It also puts Yb's filled 4f levels too high, which narrows the gap of a compound of divalent Yb or closes it.", "r²SCAN can give a metal moments that are too large, or that the real one lacks, and can choose the wrong order."], "caution": "Some of these results are doubtful; see the notes after them.", "structure": {"origin_choice": 2, "cell": {"a": 5.36, "c": 11.713}, "sites": [["Ag", "4a", 0, 0.75, 0.125], ["Yb", "4b", 0, 0.25, 0.375], ["S", "8e", 0, 0.25, 0.1384]], "relaxed_in": "r²SCAN", "starting_structure": "a calculated one from the Materials Project"}, "values": {"sites": {"Ag": {"Vzz_1e21_V_per_m2": 1.59, "asymmetry": 0.04}, "Yb": {"Vzz_1e21_V_per_m2": null}, "S": {"Vzz_1e21_V_per_m2": 9.27, "asymmetry": 0.17, "Vzz_axis": "at right angles to c (towards a neighbouring Ag)", "isotope": "33S", "quadrupole_coupling_size_MHz": 15.6, "highest_NQR_line_MHz": 7.82}}}, "ground_state": {"method": "r²SCAN", "program": "dft", "energy_above_hull_meV_per_atom": 0, "magnetic_order": "ferromagnetic", "kind_of_order_is_decided_in_this_method": false}, "notes_on_the_results": {"notes": ["In 10²¹ V/m², Vzz comes out as +2.82 (asymmetry 0.50) at Yb. That isn't given as a value, since the f shell may be partly filled, and this calculation can't be relied on for which of its orbitals are filled.", "By Löwdin's projections, S's p orbital along the axis of Vzz holds 1.49 electrons, and the two across it 1.65 each on average. These counts move charge from anions to cations, so they compare only between sites with like neighbours, and to about 0.03 electron. In our tests an imbalance of under 0.2 electron followed the gradient poorly.", "At Ag, a coarser mesh of k-points may change the gradient by up to a quarter, or by 0.04 × 10²¹ V/m² where it is small.", "The remaining notes are on the crystal's structure and ground state.", "The magnetic order is undecided, since the lowest states are too close to rank with confidence.", "A distortion to a lower symmetry strains the crystal by up to 0.5%, which is averaged out in the structure that is given.", "With an open 4f shell on Yb, the crystal may really have a gap: in our tests r²SCAN left none in NaYbS₂, to which HSE06 gave 2.2 eV.", "Spin–orbit coupling takes the ground state's density of states at the Fermi level from 0.89 to 1.67 per eV per atom. So large a change may come from a sharp peak, and is then unreliable."]}, "run_times": {"this_property": ["r²SCAN single point with electric field gradients, 2 runs (32 atoms, spin-polarised): 2.6 min (90 k-points) and 5.1 min (168 k-points) on 16 vCPUs (AMD EPYC).", "r²SCAN single point (32 atoms, 256 k-points, spin-polarised): 13 min on 16 vCPUs (AMD EPYC).", "Together these used 5.5 vCPU-hours."]}}